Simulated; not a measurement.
{"material": "A free film of polar orthorhombic (Pca2₁) ZrO2 with (011) faces, 8 layers of cations thick, at its crystal's own lattice, with 2 × (O replaced by 2 F) on each face of the cell", "series": ["A free film of polar orthorhombic (Pca2₁) ZrO2 with (011) faces, 8 layers of cations thick, at its crystal's own lattice, with both faces ended alike. What changes is the ending.", "A free film of a compound in the phase polar orthorhombic (Pca2₁) with (011) faces, 8 layers of cations thick, at its crystal's own lattice, with 2 × (O replaced by 2 F) on each face of the cell. What changes is the compound.", "A free film of ZrO2 with faces that come from the fluorite cube's {110}, 8 layers of cations thick, at its crystal's own lattice, with 2 × (O replaced by 2 F) on each face of the cell. What changes is the phase and its face.", "A free film of polar orthorhombic (Pca2₁) ZrO2 with (011) faces, 8 layers of cations thick, at its crystal's own lattice, with n × (O replaced by 2 F) on each face of the cell. What changes is the number n."], "method": "Plane-wave PAW DFT in VASP 6.6.1, with static nuclei and a 600 eV cutoff, on a neutral periodic film of Zr16O28F8 with 14 Å of vacuum and a dipole correction. It was cut from the crystal's r²SCAN+rVV10 structure (indexed on a cell of 5.273, 5.062 and 5.085 Å at 90.0°, 90.0° and 90.0°), with a face of 5.273 × 7.175 Å at 90.0°. Energies are on a 2×1 k-mesh that is shifted off Γ. Levels are on a 2×2 one with Γ, which can miss a band's edge, and so are HSE06's energies, as differences from r²SCAN+rVV10's. One-shot HSE06 is HSE06's energy and levels on r²SCAN+rVV10's orbitals, without self-consistency. There is no vibrational energy, substrate or electrode. The learned potential PET-MAD, with an electrostatic term of ours, relaxed 1038 arrangements of a face on 1 cut of the crystal, with the inside held, and then 38 whole films. With its steps, r²SCAN+rVV10 relaxed 3 structures, and this is the lowest that keeps the phase. The others ended -0.17 and +0.22 eV from it. No larger cell was searched, and no other phase unless the film fell into it. Every atom was free, with no symmetry. The other functionals' values are single points on that structure and on its crystal's. By our own marks, a film keeps its phase if at most a twentieth of its middle layers' bonds break, as few are new, and as vectors they lie within 0.35 Å of the crystal's on average. A bond that moves by over 1.2 Å counts as broken.", "known_errors": ["We have no measured energy for this sort of ending.", "The crystals' ionisation energies in HSE06, one-shot or self-consistent, against 9 from photoemission on oxides and GaN: 7% off on average (our mark is 10%), and 3 are too large in size; the changes between them are 71% off (mark 50%), and 24 of 27 go the right way. This missed our marks.", "A search with twice the effort, from another seed, found a lower form, by over 0.02 J/m², in 3 of 34 films with an ending or moved ions that keep their phase. The largest gain was 0.09 J/m², or 8% of their mean surface energy.", "The records give the forms so found, but a film with no such start may have missed as much.", "In PBEsol, Quantum ESPRESSO's energies for each area differ from VASP's by 1.1% on average, in 82 of our bare films.", "On average over the 319 of our bare ZrO2 films that had both, one-shot HSE06 differs from self-consistent HSE06 by 0.2% in the energy for each area, +0.05 eV (+0.6%) in the ionisation energy and +0.12 eV (+2.4%) in the gap."], "doubts": ["Some of these results are doubtful; see the notes after them."], "thickness_at_the_crystal's_density_nm": 1.43, "r²SCAN+rVV10_phase": "Of the 81 bonds that its middle has as cut, it has broken 0, and it has made 1 new. As vectors they lie 0.17 Å from the crystal's. The coordination there is 6.4. So it keeps its phase. It is only metastable, as another film that was found lies 0.17 eV a cell (11 meV per cation) lower in r²SCAN+rVV10, at the same lattice. Of the 81 bonds that that one's middle has as cut, it has broken 0, and it has made 10 new. As vectors they lie 0.48 Å from the crystal's. The coordination there is 6.5. So it has left its phase, as it was cut. Of the compound's crystals that we calculated, each turned and strained to fit, the nearest to its middle is tetragonal (P4₂/nmc), with the atoms a root-mean-square 0.06 Å off, and the next is cubic P-43m (the rhombohedral R3m phase before any strain), at 0.18 Å.", "energies": {"about": "The film's energy over that of its crystal and the gases, for the area of its two faces, so it's their mean. The cell takes up 8 HF and gives off 4 H2O, as free molecules at 0 K.", "excess_energy_J_per_m2": {"r²SCAN+rVV10": -0.171, "r²SCAN": -0.371, "PBEsol": -0.288, "LDA": -0.26, "one-shot HSE06": -0.371}, "the_compound's_usual_phase": "monoclinic (P2₁/c)", "the_film's_energy_over_that_phase's_crystal_and_the_gases_meV_per_cation": {"r²SCAN+rVV10": -15.8, "r²SCAN": -59.7, "PBEsol": -32.9, "LDA": -36.5, "one-shot HSE06": -47.2}, "its_own_crystal's_part_of_that_meV_per_cation": {"r²SCAN+rVV10": 34.8, "r²SCAN": 50.0, "PBEsol": 52.3, "LDA": 40.1, "one-shot HSE06": 62.4}, "coverage": "5.29 × (O replaced by 2 F) per nm²", "energy_of_the_change_from_the_bare_film_eV": {"for": "each (O replaced by 2 F)", "r²SCAN+rVV10": -2.49, "r²SCAN": -2.434, "PBEsol": -2.198, "LDA": -2.434, "one-shot HSE06": -2.289, "methods_agree_on_the_sign": "yes"}}, "r²SCAN+rVV10_stress": {"about": "The film's stress beyond its crystal's, as the mean of its two faces. It's positive where a face would shrink, and x is along the cell's first axis.", "excess_stress_N_per_m": {"xx": -1.23, "yy": -1.79, "xy": -0.06}}, "r²SCAN+rVV10_polarisation": {"the_crystal's_bound_charge_by_formal_charges": "0.91 e on each face of the cell (39 μC/cm²), positive on the bottom", "cations'_mean_shift_against_the_anions_along_x_y_and_the_normal_A": {"in_the_crystal": [0.0, 0.205, -0.204], "in_the_film's_middle": [0.0, 0.183, -0.061]}, "about_that_shift": "The film's is the crystal's, plus the mean change in each middle cation's offset from the centre of the 8 anions that are its nearest in the unstrained crystal.", "that_shift_in_the_middle_along_the_crystal's_as_percent_of_it": 60}, "levels_eV": {"the_top's_vacuum_over_the_bottom's": {"r²SCAN+rVV10": 1.45, "r²SCAN": 1.45, "PBEsol": 1.3, "LDA": 1.32}, "about_the_edges": "Against the vacuum beside each face. The film's own edges are its last filled and first empty levels, wherever in the film they lie. The crystal's edges are those of the bulk, placed by the mean potential at the middle layers' cations, so they leave out surface states and confinement.", "the_film's_own_edges": {"r²SCAN+rVV10": {"top": {"ionisation_energy": 9.78, "electron_affinity": 6.33}, "bottom": {"ionisation_energy": 8.32, "electron_affinity": 4.87}, "gap": 3.45}, "one-shot HSE06": {"top": {"ionisation_energy": 10.55, "electron_affinity": 5.85}, "bottom": {"ionisation_energy": 9.09, "electron_affinity": 4.39}, "gap": 4.7}}, "the_crystal's_edges": {"r²SCAN+rVV10": {"top": {"ionisation_energy": 10.26, "electron_affinity": 5.88}, "bottom": {"ionisation_energy": 8.8, "electron_affinity": 4.42}, "gap": 4.38}, "one-shot HSE06": {"top": {"ionisation_energy": 11.01, "electron_affinity": 5.4}, "bottom": {"ionisation_energy": 9.55, "electron_affinity": 3.94}, "gap": 5.61}}, "change_in_the_crystal's_ionisation_energy_from_the_bare_film_as_the_faces'_mean": {"r²SCAN+rVV10": 3.34, "one-shot HSE06": 3.34, "methods_agree_on_the_sign": "yes"}}, "r²SCAN+rVV10_structure": {"about": "Coordinations are Hoppe's effective ones, with their weighted bond lengths. An anion's charge is Bader's, with its hydrogens'. A face's anions are those down to 1.2 Å under its outer layer of cations.", "space_group_within_0.05_A": "P1", "its_cut_leaves_two_like_faces": false, "the_crystal": {"coordination": 6.8, "bond_A": 2.148, "bader_charge_e": 2.68, "anions": ["4 O on 3 cations at 2.12 Å, -1.33 e", "4 O on 4 cations at 2.19 Å, -1.35 e"]}, "layers_of_cations_from_the_top": {"coordination": [5.6, 6.5, 6.5, 6.4, 6.4, 6.4, 6.8, 5.5], "bond_A": [2.06, 2.13, 2.136, 2.131, 2.133, 2.136, 2.134, 2.06], "bader_charge_e": [2.72, 2.7, 2.68, 2.68, 2.68, 2.68, 2.7, 2.71]}, "spacings_between_them_A": [1.771, 1.803, 1.798, 1.815, 1.801, 1.841, 1.686], "their_changes_from_the_crystal's_percent": [-1.3, 0.5, 0.2, 1.2, 0.4, 2.7, -6.0], "each_face's_anions_and_any_foreign_ones_inside": {"top": ["2 F on 1 cation at 1.88 Å, -0.65 e", "2 F on 2 cations at 2.15 Å, -0.77 e", "2 O on 3 cations at 2.08 Å, -1.28 e"], "bottom": ["2 F on 1 cation at 1.89 Å, -0.66 e", "1 F on 2 cations at 2.16 Å, -0.79 e", "1 F on 3 cations at 2.26 Å, -0.78 e", "2 O on 3 cations at 2.09 Å, -1.30 e"]}, "cell_A": [[5.273, 0.0, 0.0], [0.0, 7.175, 0.0], [0.0, 0.0, 30.2]], "fractional_positions": {"F": "0.5884 0.7061 0.7682; 0.5465 0.2100 0.7672; 0.3514 0.9653 0.7117; 0.8510 0.9142 0.7076; 0.6992 0.6438 0.2991; 0.7583 0.2362 0.2837; 0.9995 0.4890 0.2324; 0.9411 0.9425 0.2318", "O": "0.2701 0.4943 0.7080; 0.7484 0.4563 0.6993; 0.1505 0.2167 0.6606; 0.6486 0.1515 0.6486; 0.2212 0.7452 0.6481; 0.7265 0.7195 0.6428; 0.3533 0.4682 0.6009; 0.8585 0.4092 0.5905; 0.2780 0.9980 0.5885; 0.7835 0.9633 0.5819; 0.1536 0.7200 0.5412; 0.6484 0.6603 0.5304; 0.2275 0.2489 0.5282; 0.7255 0.2153 0.5232; 0.3611 0.9691 0.4826; 0.8657 0.9109 0.4695; 0.2883 0.5003 0.4682; 0.7860 0.4667 0.4640; 0.1470 0.2218 0.4245; 0.6387 0.1565 0.4097; 0.2291 0.7498 0.4085; 0.7285 0.7168 0.4029; 0.3392 0.4780 0.3557; 0.8620 0.3958 0.3540; 0.2740 0.0085 0.3531; 0.7724 0.9718 0.3399; 0.2009 0.7416 0.2992; 0.2584 0.2371 0.2904", "Zr": "0.5288 0.7035 0.7068; 0.4722 0.2509 0.7067; 0.0207 0.4907 0.6523; 0.9769 0.9764 0.6439; 0.4754 0.7407 0.5903; 0.5306 0.2282 0.5866; 0.0319 0.9936 0.5291; 0.9778 0.4781 0.5287; 0.4800 0.2425 0.4699; 0.5353 0.7293 0.4677; 0.0290 0.4948 0.4119; 0.9735 0.9851 0.4064; 0.4737 0.7572 0.3517; 0.5338 0.2346 0.3447; 0.0463 0.4799 0.2945; 0.0405 0.0019 0.2903"}}, "notes_on_the_results": {"doubts": ["By formal charges, the crystal's polarisation and any moved ions leave over 11 μC/cm² on each face. So its energy and stress include those of the field and the changed polarisation throughout it, and aren't its faces' own.", "The bare film that its change counts from is only metastable, 0.37 J/m² over one that has left the phase, in r²SCAN+rVV10.", "No barrier towards the lower film was calculated, so this one may only rest on a shoulder on the way there."]}, "run_times": ["a crystal's r²SCAN+rVV10 relaxation in VASP, with steps from PET-MAD, 10 runs (12 to 24 atoms): 274 to 1,537 s each on 16 vCPUs (AMD EPYC, Intel Xeon).", "a search of the faces with the learned potential PET-MAD, 5 runs (48 to 52 atoms): 251 to 657 s each on 16 vCPUs (AMD EPYC, Intel Xeon).", "a film's r²SCAN+rVV10 relaxation in VASP, with steps from PET-MAD, 9 runs (48 to 52 atoms): 607 to 2,291 s each on 16 vCPUs (AMD EPYC, Intel Xeon).", "relaxations with the learned potential PET-MAD, 2 runs (48 to 52 atoms): 41 to 53 s each on 8 vCPUs (Intel Xeon).", "a film's single points in VASP, in r²SCAN+rVV10, r²SCAN, PBEsol and the LDA, with Bader's charges by critic2, 2 runs (48 to 52 atoms): 622 to 1,079 s each on 16 vCPUs (Intel Xeon).", "a film's one-shot HSE06 single point in VASP, after one in r²SCAN+rVV10, 2 runs (48 to 52 atoms): 748 to 862 s each on 16 vCPUs (AMD EPYC).", "a crystal's single points in VASP, in r²SCAN+rVV10, r²SCAN, PBEsol and the LDA, with Bader's charges by critic2 (12 atoms): 174 s on 8 vCPUs (AMD EPYC).", "a crystal's one-shot HSE06 single point in VASP, after one in r²SCAN+rVV10, 3 runs (12 atoms): 171 to 197 s each on 8 vCPUs (AMD EPYC).", "a crystal's single points in VASP, in r²SCAN+rVV10, r²SCAN, PBEsol and the LDA, with Bader's charges by critic2, 2 runs (12 atoms): 179 to 240 s each on 16 vCPUs (AMD EPYC).", "a film's HSE06 single point in VASP, after one in r²SCAN+rVV10 (48 atoms): 6,086 s on 32 vCPUs (AMD EPYC).", "a crystal's HSE06 single point in VASP, after one in r²SCAN+rVV10 (12 atoms): 850 s on 32 vCPUs (AMD EPYC).", "a crystal's r²SCAN+rVV10 relaxation in VASP, with steps from PET-MAD, 2 runs (12 atoms): 330 to 446 s each on 8 vCPUs (Intel Xeon).", "a molecule's r²SCAN+rVV10 relaxation in VASP, and its single points in the other functionals, 2 runs (2 to 3 atoms): 457 to 496 s each on 16 vCPUs (AMD EPYC)."]}